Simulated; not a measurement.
{"formula": "Ir2FeAl", "space_group": "Fm-3m", "property": "optical response and colour of a metal", "method": {"name": "r²SCAN", "program": "dft", "known_error": "In our tests on 21 metals, its reflectance near 633 nm missed the measured one by 4 percentage points in the median, but by 19 to 28 in copper, TiN and AuAl₂, and in an earlier test by 38 in VN."}, "notes": ["The spectrum is that of independent particles, without local fields or spin–orbit coupling. The free electrons' damping isn't calculated, but taken as 0.1 eV. The transitions between bands are smeared by 0.1 eV, and their lifetimes, which would smooth peaks and dips, are left out.", "A reflectance is a flat surface's at normal incidence, and the colour is that of its mirror reflection in daylight. They and ε are means over polarisations. The film is free-standing and has that mean ε, and the sunlight is AM1.5G. The sphere is far smaller than the wavelength, and a value for a range is a mean over photon energy. The dip is the lowest clear local minimum from 390 to 750 nm, and its place is only rough.", "These are the figures of the magnetic order that is given, and can change much with that order. The plasma energy and colour can be far off if the moments are false.", "The lowest plasmon is taken as the first energy at which ε₁ rises through zero with an ε₂ under 2, or under 5 if that zero is sharp. The strongest peak of energy loss can lie far higher. Over 8 eV ε₁ often grazes zero, so the plasmon can be many eV wide, and another zero could have counted. Its energy hasn't been tested against measurement.", "The remaining notes are on the crystal's structure and ground state.", "r²SCAN puts the magnetic metals Cr, Fe and Co too low in energy beside many of their compounds, so one that has been made can seem unstable, most of all where that element is among its competing phases.", "r²SCAN can give a metal moments that are too large, or that the real one lacks, and can choose the wrong order."], "structure": {"cell": {"a": 6.004}, "sites": [["Ir", "8c", 0.25, 0.25, 0.25], ["Fe", "4a", 0, 0, 0], ["Al", "4b", 0.5, 0.5, 0.5]], "relaxed_in": "r²SCAN", "starting_structure": "a calculated one from the Materials Project"}, "values": {"unscreened_plasma_energy_of_free_electrons_eV": 4.4, "lowest_plasmon_eV": 20.65, "interband_onset_eV": null, "reflectance_percent": {"450 nm": 55, "550 nm": 53, "633 nm": 51, "650 nm": 50}, "permittivity_at_633_nm": {"ε1": 18, "ε2": 22}, "dip_in_reflectance": {"wavelength_nm": 410, "reflectance_percent": 52}, "interband_ε2": {"0.5 eV": 8.0, "0.75 eV": 15, "1 eV": 16, "1.25 eV": 15, "1.5 eV": 16, "2 eV": 23, "3 eV": 20, "5 eV": 8.4}, "colour_CIELAB": {"L*": 78, "a*": -2, "b*": -2, "C*": 3}, "sunlight_absorbed_by_an_opaque_piece_percent": 49, "daylight_through_a_10_nm_film_percent": 16, "absorption_of_a_small_sphere_in_water_um2_per_um3": {"400 to 700 nm": 8.6, "700 to 1350 nm": 4.4}, "mean_interband_ε2_from_800_to_2500_nm": 14}, "ground_state": {"method": "r²SCAN", "program": "dft", "energy_above_hull_meV_per_atom": 20, "magnetic_order": "ferromagnetic"}, "notes_on_the_results": {"notes": ["The mean ε₁ first rises through zero at 0.79 eV, but with an ε₂ of 19 that is too damped to count as a plasmon. The lowest zero that is sharp, or has little loss, is the plasmon at 20.65 eV.", "Up to 8 eV, the mean ε₂ of the transitions between bands has local peaks of 29 at 2.4 eV and 6.9 at 6.9 eV. It is already over 1 at 0.3 eV, the lowest energy that is looked at, so no onset is given. A clear window, in which it stays under 1 just above the plasmon, is looked for only where the plasmon lies under 5 eV.", "The absorption of a small sphere of it in water has no strong, clear peak between 0.5 and 5 eV, but rises to 63 μm² per μm³ by 5 eV. The sphere's plasmon needs ε₁ near −3.5 and a small ε₂.", "The remaining notes are on the crystal's structure and ground state.", "The crystal lies 20 meV per atom above another structure of this formula, one from our own calculations in space group P4/mmm."]}, "run_times": {"this_property": ["r²SCAN single point with independent-particle optics (4 atoms, 16×16×16 k-mesh, 63 bands, k·p interpolation between the k-points, spin-polarised): 1.8 min on 4 vCPUs (AMD EPYC)."]}}